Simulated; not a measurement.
{"material": "amorphous SiO₂/largely crystalline HfO₂ with an oxide layer of Sc", "family": "dipole layers between amorphous silica and largely crystalline hafnia", "design": {"dopant": "Sc", "codopant": null, "share": 50}, "added_cations_1e14_per_cm2": {"Sc": 7.26}, "method": "Learned potentials made this structure. NEP89 quenched the two films, and PET-MAD relaxed them, and then, with every mass set to 25 u, melted the middle of the stack at 5000 K, held it at 3200 K for 4.5 ps, cooled it to 1400 K in 9 ps and then to 100 K, and relaxed it. r²SCAN at 500 eV (PAW, Γ point, dipole correction) then relaxed it for up to 12 steps, towards 0.12 eV/Å. Atoms tagged 0 stayed where the potentials put them, and those tagged 2 moved as one body. The undoped stacks' and crystalline oxides' values were calculated beforehand in the DFT code, with the same PAW files. A threshold shift is the vacuum step of a blank, which is the same stack with a layer of HfO₂, less this stack's.", "check_against_measurements": "This method missed its check: for six elements, differences between mean shifts were 0.32 V off, where 0.25 was allowed and predicting no change gives 0.44. That supports a large change's direction, and not its size. The other quantities are unchecked. Measured with Sc alone, in other stacks: −0.05 V for a whole film of its oxide, with fixed charge taken out (Adachi et al., ECS Transactions 11(4), 157, 2007).", "limits": "There is no silicon channel, gate metal or fixed charge, and the layer was put at the interface by hand. The potentials have no explicit long-range electrostatics. PET-MAD's energies favour large dipoles more than r²SCAN's do, so it probably exaggerates differences between layers. The slab's free faces can set its gap. The melt's height is fixed by an assumed volume for each oxide, which the added thickness mostly repeats.", "note": "This is one small glass. Its step scatters from glass to glass by 0.6 to 1.2 V, depending on the layer, so only the mean of many is a prediction. A state's shares are as the DFT code divides it among the atoms, and another division would give other shares.", "zero_of_the_shifts": "The blank only adds HfO₂ to HfO₂, which should shift nothing, yet its vacuum step lies 0.26 ± 0.05 V from that of the stack with no layer, for an unknown cause. So the zero of these shifts is unsure by about that much, and those from the blank were mostly more negative than the measured ones. This layer's mean shift is negative from the blank and positive from the stack with no layer, so the calculation doesn't show which way it moves a threshold.", "threshold_shift_of_all_cells_V": {"mean": -0.062, "standard_error": 0.065, "cells": 127, "mean_from_the_stack_with_no_layer": 0.209}, "r2SCAN": {"vacuum_step_hafnia_less_silica_eV": -2.792, "slab_gap_eV": 3.845, "highest_filled_state_shares": {"O": 0.94, "Si": 0.01, "Hf": 0.03, "Sc": 0.03}, "lowest_empty_state_shares": {"O": 0.36, "Si": 0.0, "Hf": 0.64, "Sc": 0.0}, "threshold_shift_V": 1.015, "largest_force_left_eV_per_angstrom": 0.108, "dopants": {"Sc": {"effective_coordination_number": 5.04, "oxygen_bond_angstrom": 2.078, "share_of_its_oxygens_on_Si": 0.47, "share_of_its_oxygens_on_Hf": 0.78}}, "Si_O_Si_bridges": 37, "oxygens_on_one_Si": 22, "O_O_bonds": 0}, "structure_from_the_learned_potentials": {"cell_angstrom": [10.5, 10.5, 29.0], "elements": "O O Si O Si Si Si O O O O Si O O O O O O O Si O Si O Si O Si Si O O Si O Si O O O O O Si O O Si O Si Si O O Si O O O O Si Si O O O Si O Si O O O O O O O O Si O Si Si O O O O O Hf O O Hf Hf Hf O O Hf O O O O O Hf O O Hf Hf Hf Hf O O O O O Hf O Hf O O O Hf O O O O O O O Hf Hf Hf Hf Hf O Hf Hf O O O O O O Hf O O Hf O O O Hf O O Hf O O O Sc O O O O O Sc O Sc Sc O Sc O Sc Sc O Sc O O O", "tags": "10101110010010010110101010010010010000111011101000000100111001110110001011212111111121122221121212111121122121122222111111212111111121111221111111111111111111111111", "positions_angstrom": [[3.605, 1.452, 10.088], [4.858, 1.587, 7.686], [5.084, 6.994, 9.551], [4.294, 5.002, 6.764], [8.025, 10.384, 16.458], [4.937, 1.581, 11.04], [2.409, 7.97, 13.309], [9.667, 4.363, 6.168], [8.791, 8.791, 8.312], [1.341, 2.465, 12.729], [9.619, 6.216, 7.832], [8.195, 3.984, 6.789], [6.099, 6.507, 12.718], [8.882, 0.385, 5.217], [7.023, 5.058, 6.433], [0.44, 5.604, 12.226], [2.601, 3.229, 5.952], [3.416, 1.317, 15.108], [8.541, 2.307, 10.678], [2.325, 1.642, 6.053], [3.536, 10.068, 17.287], [7.65, 1.052, 6.063], [3.176, 9.381, 13.5], [9.894, 7.629, 8.568], [6.831, 9.013, 12.801], [5.708, 5.776, 7.021], [1.197, 8.036, 6.292], [9.213, 7.726, 12.493], [0.794, 8.129, 7.89], [0.125, 5.529, 6.738], [5.255, 0.011, 11.271], [8.999, 10.402, 8.317], [2.305, 1.253, 7.656], [4.34, 6.176, 10.712], [0.942, 1.291, 5.31], [7.701, 0.554, 7.615], [5.988, 5.991, 8.608], [3.509, 1.893, 8.563], [7.602, 10.202, 10.582], [5.95, 8.172, 10.275], [4.602, 5.977, 12.291], [0.524, 9.231, 5.44], [6.396, 9.385, 11.286], [5.748, 5.818, 15.921], [9.532, 3.244, 14.331], [8.339, 3.732, 8.386], [9.105, 4.583, 15.229], [3.242, 3.494, 8.572], [4.696, 9.592, 7.129], [5.389, 7.23, 6.359], [7.774, 2.646, 6.01], [4.857, 0.524, 6.428], [4.173, 8.086, 7.036], [7.488, 4.668, 10.766], [3.883, 7.493, 8.53], [3.593, 0.827, 5.444], [7.545, 3.332, 9.894], [4.218, 6.276, 16.402], [10.485, 7.084, 11.714], [1.544, 5.079, 7.398], [6.196, 0.616, 5.529], [8.636, 0.09, 14.985], [4.254, 1.891, 12.527], [10.202, 7.295, 10.134], [0.556, 6.672, 5.671], [9.75, 0.319, 9.718], [4.755, 4.406, 12.593], [10.387, 0.167, 5.797], [2.803, 8.039, 6.176], [2.924, 4.26, 7.167], [8.799, 0.735, 10.944], [10.269, 0.291, 7.407], [4.956, 2.878, 20.576], [8.48, 1.204, 20.944], [6.068, 4.641, 21.959], [6.574, 7.122, 15.546], [1.793, 6.388, 22.936], [5.043, 6.397, 20.51], [1.977, 2.987, 17.479], [1.532, 6.382, 19.266], [4.778, 6.462, 18.406], [4.897, 2.947, 14.229], [5.849, 4.677, 14.821], [8.43, 8.156, 20.87], [9.478, 1.139, 22.714], [0.468, 4.709, 19.51], [0.742, 8.157, 19.562], [6.066, 1.141, 21.967], [8.264, 2.889, 23.061], [3.122, 8.139, 22.898], [6.956, 6.394, 21.341], [7.547, 6.144, 19.465], [9.778, 2.748, 18.787], [1.793, 9.885, 22.94], [4.049, 8.187, 21.122], [6.956, 2.89, 21.342], [1.23, 2.664, 19.288], [8.262, 6.383, 23.056], [9.251, 8.056, 15.042], [2.912, 1.207, 19.192], [1.169, 9.044, 17.036], [3.397, 7.941, 19.085], [9.48, 4.64, 22.701], [5.397, 1.464, 18.003], [3.569, 1.672, 17.159], [3.118, 1.137, 22.887], [0.041, 2.881, 21.998], [0.08, 5.266, 15.358], [6.956, 9.891, 21.344], [8.554, 4.505, 20.966], [2.597, 6.404, 21.11], [8.261, 9.885, 23.067], [0.04, 6.387, 22.0], [0.04, 9.885, 22.009], [6.065, 8.141, 21.968], [0.753, 4.634, 23.774], [4.048, 4.607, 21.071], [4.004, 1.143, 21.017], [6.524, 2.988, 17.182], [8.917, 4.66, 18.848], [0.912, 4.137, 13.536], [7.392, 10.029, 19.376], [9.478, 8.139, 22.71], [8.21, 7.992, 18.771], [3.12, 4.641, 22.886], [8.43, 4.185, 16.671], [2.457, 2.98, 21.016], [2.603, 9.821, 21.056], [6.137, 5.167, 17.42], [8.998, 9.585, 17.556], [7.615, 7.483, 13.868], [5.006, 9.913, 20.379], [0.753, 1.139, 23.783], [8.987, 0.894, 18.951], [6.174, 7.945, 18.413], [8.256, 5.438, 14.102], [3.431, 5.029, 19.066], [1.792, 2.886, 22.934], [0.752, 8.134, 23.781], [7.299, 3.209, 19.167], [1.879, 9.613, 18.811], [4.469, 3.356, 16.489], [0.472, 0.614, 19.189], [9.48, 6.618, 17.936], [2.486, 0.977, 13.271], [1.699, 6.218, 17.318], [3.389, 6.724, 13.045], [1.7, 7.752, 14.775], [1.018, 0.009, 14.408], [6.552, 9.801, 16.486], [6.94, 4.608, 12.627], [8.07, 1.375, 17.212], [2.412, 9.583, 15.529], [0.23, 7.277, 16.249], [6.697, 2.683, 13.007], [9.956, 9.52, 13.76], [1.195, 8.14, 12.21], [2.729, 4.718, 16.448], [8.135, 1.772, 13.963], [6.046, 2.504, 10.199], [5.502, 9.887, 18.117], [6.493, 2.112, 15.345], [2.628, 4.169, 14.566], [9.21, 0.562, 12.5]]}, "structure_after_r2SCAN": {"cell_angstrom": [10.5, 10.5, 29.0], "elements": "O O Si O Si Si Si O O O O Si O O O O O O O Si O Si O Si O Si Si O O Si O Si O O O O O Si O O Si O Si Si O O Si O O O O Si Si O O O Si O Si O O O O O O O O Si O Si Si O O O O O Hf O O Hf Hf Hf O O Hf O O O O O Hf O O Hf Hf Hf Hf O O O O O Hf O Hf O O O Hf O O O O O O O Hf Hf Hf Hf Hf O Hf Hf O O O O O O Hf O O Hf O O O Hf O O Hf O O O Sc O O O O O Sc O Sc Sc O Sc O Sc Sc O Sc O O O", "tags": "10101110010010010110101010010010010000111011101000000100111001110110001011212111111121122221121212111121122121122222111111212111111121111221111111111111111111111111", "positions_angstrom": [[3.592, 1.43, 10.081], [4.858, 1.587, 7.686], [5.091, 7.018, 9.531], [4.294, 5.002, 6.764], [7.985, 10.573, 16.34], [4.948, 1.654, 10.984], [2.412, 8.118, 13.184], [9.667, 4.363, 6.168], [8.791, 8.791, 8.312], [1.268, 2.564, 12.52], [9.619, 6.216, 7.832], [8.195, 3.984, 6.789], [6.095, 6.626, 12.691], [8.882, 0.385, 5.217], [7.023, 5.058, 6.433], [0.434, 5.712, 12.179], [2.601, 3.229, 5.952], [3.337, 1.44, 14.958], [8.499, 2.357, 10.648], [2.325, 1.642, 6.053], [3.462, 10.257, 17.149], [7.65, 1.052, 6.063], [3.178, 9.528, 13.369], [9.894, 7.629, 8.568], [6.88, 9.112, 12.724], [5.708, 5.776, 7.021], [1.197, 8.036, 6.292], [9.324, 7.899, 12.522], [0.794, 8.129, 7.89], [0.125, 5.529, 6.738], [5.307, 0.111, 11.283], [8.999, 10.402, 8.317], [2.305, 1.253, 7.656], [4.331, 6.24, 10.707], [0.942, 1.291, 5.31], [7.701, 0.554, 7.615], [5.988, 5.991, 8.608], [3.509, 1.893, 8.563], [7.609, 10.245, 10.471], [5.935, 8.228, 10.239], [4.595, 6.106, 12.284], [0.524, 9.231, 5.44], [6.41, 9.453, 11.213], [5.727, 5.934, 15.822], [9.477, 3.379, 14.23], [8.339, 3.732, 8.386], [9.103, 4.737, 15.12], [3.242, 3.494, 8.572], [4.696, 9.592, 7.129], [5.389, 7.23, 6.359], [7.774, 2.646, 6.01], [4.857, 0.524, 6.428], [4.173, 8.086, 7.036], [7.476, 4.732, 10.724], [3.883, 7.493, 8.53], [3.593, 0.827, 5.444], [7.526, 3.392, 9.858], [4.162, 6.403, 16.163], [10.526, 7.201, 11.676], [1.544, 5.079, 7.398], [6.196, 0.616, 5.529], [8.652, 0.292, 14.906], [4.237, 2.022, 12.437], [10.145, 7.313, 10.124], [0.556, 6.672, 5.671], [9.778, 0.361, 9.703], [4.73, 4.545, 12.614], [10.387, 0.167, 5.797], [2.803, 8.039, 6.176], [2.924, 4.26, 7.167], [8.781, 0.793, 10.874], [10.269, 0.291, 7.407], [4.812, 3.099, 20.387], [8.327, 1.406, 20.768], [5.919, 4.862, 21.764], [6.594, 7.22, 15.495], [1.644, 6.608, 22.741], [4.905, 6.608, 20.299], [1.862, 3.184, 17.279], [1.374, 6.62, 19.102], [4.57, 6.682, 18.193], [4.835, 3.069, 14.126], [5.96, 4.725, 14.809], [8.28, 8.381, 20.68], [9.329, 1.359, 22.519], [0.353, 4.916, 19.342], [0.607, 8.409, 19.401], [5.918, 1.361, 21.771], [8.115, 3.109, 22.865], [2.974, 8.36, 22.702], [6.807, 6.614, 21.146], [7.459, 6.363, 19.295], [9.673, 2.962, 18.607], [1.644, 10.105, 22.744], [3.906, 8.402, 20.931], [6.808, 3.11, 21.146], [1.122, 2.886, 19.09], [8.113, 6.604, 22.861], [9.167, 8.262, 15.035], [2.799, 1.43, 19.005], [1.093, 9.281, 16.842], [3.224, 8.149, 18.918], [9.331, 4.86, 22.506], [5.291, 1.658, 17.828], [3.462, 1.868, 16.986], [2.97, 1.357, 22.692], [-0.107, 3.102, 21.802], [0.085, 5.396, 15.278], [6.808, 10.111, 21.149], [8.41, 4.714, 20.783], [2.454, 6.625, 20.928], [8.113, 10.105, 22.872], [-0.108, 6.607, 21.805], [-0.108, 10.105, 21.814], [5.917, 8.361, 21.773], [0.604, 4.855, 23.579], [3.906, 4.826, 20.881], [3.865, 1.363, 20.828], [6.43, 3.165, 16.997], [8.816, 4.867, 18.678], [0.855, 4.195, 13.398], [7.259, 10.234, 19.191], [9.33, 8.36, 22.514], [8.067, 8.196, 18.578], [2.972, 4.861, 22.691], [8.364, 4.39, 16.541], [2.318, 3.188, 20.832], [2.471, 10.046, 20.873], [6.003, 5.329, 17.36], [8.959, 9.819, 17.463], [7.625, 7.616, 13.82], [4.865, 10.128, 20.184], [0.604, 1.36, 23.588], [8.886, 1.126, 18.803], [6.009, 8.129, 18.284], [8.294, 5.607, 13.983], [3.278, 5.231, 18.894], [1.643, 3.106, 22.739], [0.603, 8.354, 23.586], [7.188, 3.368, 19.01], [1.756, 9.837, 18.628], [4.356, 3.534, 16.323], [0.37, 0.848, 19.043], [9.433, 6.825, 17.821], [2.447, 1.1, 13.047], [1.683, 6.474, 17.172], [3.416, 6.866, 13.066], [1.586, 7.972, 14.599], [1.007, 0.196, 14.217], [6.536, 9.931, 16.352], [6.939, 4.736, 12.58], [7.973, 1.572, 17.069], [2.392, 9.799, 15.356], [0.188, 7.482, 16.12], [6.659, 2.82, 12.886], [9.928, 9.675, 13.699], [1.31, 8.213, 11.985], [2.598, 4.895, 16.256], [8.074, 1.895, 13.825], [6.016, 2.585, 10.12], [5.419, 10.101, 17.942], [6.406, 2.196, 15.217], [2.562, 4.248, 14.407], [9.162, 0.643, 12.434]]}, "run_times": ["melt and quench of 2 cells with the learned potential PET-MAD, 64 runs (164 atoms): 3,988 to 5,623 s each on 4 vCPUs (AMD EPYC).", "r²SCAN relaxation, 127 runs (164 atoms): 100 to 1,087 s each on 16 vCPUs (AMD EPYC, Intel Xeon).", "HSE06 single point, 4 runs (164 atoms): 388 to 533 s each on 16 vCPUs (AMD EPYC)."]}